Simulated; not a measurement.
{"formula": "TbCuW2O8", "space_group": "P-1", "property": "refractive index and optical absorption", "method": {"name": "r²SCAN by independent particles, moved to HSE06's gap, without excitons, local fields, phonons or spin–orbit coupling", "program": "our DFT code"}, "notes": ["If p, d or f levels of W form a band edge, spin–orbit coupling mixes them, which can brighten a weak or forbidden transition, though not one that parity forbids, and can shrink the spread between polarisations. The 4f electrons of Tb are held in the core, so every transition from or to them is missing, and the real crystal can absorb light below these onsets.", "The onsets share the error of HSE06's gap. In our tests on 25 oxides of early transition metals to which it gave 2 to 4 eV, HSE06 missed the measured gap, mostly an edge of absorption, by 0.4 eV on average, and was usually too wide.", "Coordinates of k are in the reciprocal axes of the conventional cell.", "The remaining notes are on the crystal's structure and ground state.", "Tb is calculated as trivalent, with its 4f electrons held in the core, so their moment and levels are left out. Its PAW file is pslibrary's, regenerated with an added f projector that was set by agreement with VASP.", "r²SCAN binds monovalent Cu in oxides too weakly against divalent Cu and the metal, by about 0.1 eV for each Cu atom in our test against measurement. So it makes Cu₂O unstable against CuO and Cu, though the real one is stable. Tb's filled 4f level can really lie above the anions' bands, and narrow the gap greatly.", "r²SCAN puts Cu's and Ag's filled d levels too high, so such a compound's gap is typically 0.8 to 1.5 eV too narrow, and can close.", "The ground state's values with spin–orbit coupling are our DFT code's without it, plus the changes that VASP finds in r²SCAN, since our DFT code can't add it with our PAW files that hold 4f electrons in the core."], "caution": "Some of these results are doubtful; see the notes after them.", "values": {"refractive_index_at_long_wavelengths": 2.23, "electronic_permittivity": 4.98, "refractive_index_at_589_nm": 2.35, "refractive_index_at_589_nm_by_polarisation": {"at 28° from c": 2.21, "at 32° from a": 2.36, "at 35° from b": 2.46}, "birefringence_at_long_wavelengths": 0.175, "birefringence_at_589_nm": 0.251, "abbe_number": 10, "onset_of_direct_absorption_at_1_per_μm_eV": 2.81, "onset_above_band_gap_eV": 0.04, "onset_of_direct_absorption_at_10_per_μm_eV": 2.97, "direct_absorption_at_589_nm_per_μm": 0, "efficiency_of_an_ideal_solar_cell_0.5_μm_thick_by_direct_absorption_percent": 6.8}, "structure": {"cell": {"a": 6.981, "b": 7.255, "c": 7.339, "alpha": 114.51, "beta": 115.66, "gamma": 90.69}, "sites": [["Tb", "2i", 0.1757, 0.2849, 0.4507], ["Cu", "2i", 0.2732, 0.6851, 0.0642], ["W", "2i", 0.2526, 0.2962, 0.0196], ["W", "2i", 0.3513, 0.8914, 0.7034], ["O", "2i", 0.0311, 0.3073, 0.0862], ["O", "2i", 0.1345, 0.9833, 0.8007], ["O", "2i", 0.1712, 0.334, 0.7738], ["O", "2i", 0.1799, 0.6325, 0.5562], ["O", "2i", 0.2853, 0.9825, 0.5013], ["O", "2i", 0.3838, 0.1832, 0.2641], ["O", "2i", 0.4515, 0.5446, 0.2442], ["O", "2i", 0.4844, 0.8288, 0.0172]], "relaxed_in": "r²SCAN", "starting_structure": "a measured one from the Crystallography Open Database"}, "ground_state": {"method": "r²SCAN", "program": "our DFT code", "energy_above_hull_meV_per_atom": 22, "magnetic_order_without_4f_moments": "none"}, "notes_on_the_results": {"notes": ["Every transition is moved up by 1.21 eV, which makes the least direct gap 2.81 eV, as in HSE06. The band gap in HSE06 is 2.76 eV, and without phonons nothing is absorbed between the two.", "The transition across r²SCAN's least direct gap, at a point near k = (0, 0.17, −0.57), is weak: its Kane energy 2|p|²/m is 0.09 eV, as a mean over polarisations. No transition at that point up to 3.0 eV higher has a mean Kane energy of 1 eV.", "Some polarisation reaches 1 per μm at 2.81 eV, and at 3.21 eV all of them do, a spread of 0.41 eV. The first polarisation lies at 12° from b and the last at 27° from c, 83° apart.", "Up to 10 eV, the mean ε₂, smoothed, has peaks of 1.3 at 3.0 eV, 3.3 at 3.9 eV and 7.2 at 6.9 eV.", "Sunlight (AM1.5G) offers 3.4 mA/cm² above the band gap of 2.76 eV, of which a film 500 nm thick on a mirror, with no reflection at its front, absorbs 3.0. With only the radiative loss of a perfect absorber with that gap, a film's efficiency would be 6.8%.", "Spin–orbit coupling, which is left out, narrows the least direct gap by an estimated 0.06 eV, and may move the onsets by as much."], "on_the_method": {"known_error": "We have no test with 4f electrons held in the core, and in our tests on 54 other crystals with direct gaps over 1.2 eV, it missed the refractive index measured below the gap by 3% on average."}}, "run_times": {"this_property": ["Our DFT code, HSE06 single point with band energies (24 atoms, 36 k-points, bands at 8 k-points): 10 min on 16 vCPUs (AMD EPYC).", "Our DFT code, r²SCAN single point with independent-particle optics, 2 runs (24 atoms, 4×4×4 k-mesh): 24 s (1 k-point for the optics, 64 empty bands) and 6.2 min (97 empty bands) on 16 vCPUs (AMD EPYC).", "Together these used 4.5 vCPU-hours."]}}